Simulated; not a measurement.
{"formula": "TaSi", "space_group": "Immm", "property": "electric field gradients and quadrupole couplings", "method": {"name": "r²SCAN", "program": "dft", "known_error": "In our tests on 74 crystals, 83 quadrupole couplings of various elements lay typically 10% from the measured ones, and within 25% four times in five, though small ones can be far off."}, "notes": ["The gradients are for atoms at rest. Vzz is the tensor's principal value of largest size. A coupling is the size of eQVzz/h, for the isotope's tabulated quadrupole moment Q (Stone, IAEA, INDC(NDS)-0833, 2021).", "Spin–orbit coupling is left out, which can move the gradients at and beside Ta. In our tests it moved some heavy elements' by next to nothing, and Bi's in Bi₂Se₃ by over half."], "caution": "Some of these results are doubtful; see the notes after them.", "structure": {"cell": {"a": 3.387, "b": 4.967, "c": 7.782}, "sites": [["Ta", "4i", 0, 0, 0.3034], ["Si", "4g", 0, 0.2393, 0]], "relaxed_in": "r²SCAN", "starting_structure": "a calculated one from the Alexandria database"}, "values": {"sites": {"Ta": {"Vzz_1e21_V_per_m2": 10.9, "asymmetry": 0.89, "Vzz_axis": "along a", "isotope": "181Ta", "quadrupole_coupling_size_MHz": 833, "highest_NQR_line_MHz": 163}, "Si": {"Vzz_1e21_V_per_m2": -3.11, "asymmetry": 0.49}}}, "ground_state": {"method": "r²SCAN", "program": "dft", "energy_above_hull_meV_per_atom": 91, "magnetic_order": "none"}, "notes_on_the_results": {"notes": ["By Löwdin's projections, Ta's d orbitals hold 4.20 electrons, and dxy + dx²−y² − (dxz + dyz)/2 − dz² is +0.10, with z along the axis of Vzz. These counts move charge from anions to cations, so they compare only between sites with like neighbours, and to about 0.03 electron. A positive imbalance makes Vzz more positive, but uneven p orbitals, which aren't counted, often outweigh it.", "At Si, a coarser mesh of k-points may change the gradient by up to a quarter, or by 0.04 × 10²¹ V/m² where it is small.", "Where the asymmetry is near 1, Vzz's sign and axis say little."]}, "run_times": {"this_property": ["r²SCAN single point with electric field gradients, 2 runs (4 atoms): 10 s (6,912 k-points) and 17 s (15,552 k-points) on 16 vCPUs (AMD EPYC).", "r²SCAN single point (4 atoms, 3,200 k-points): 20 s on 4 vCPUs (AMD EPYC).", "Together these used 8.5 vCPU-minutes."]}}